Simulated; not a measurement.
{"formula": "ScB2C2", "space_group": "Pbam", "property": "Seebeck coefficient against doping and temperature", "of": {"carriers": "electrons"}, "method": {"name": "Boltzmann equation at a constant relaxation time, on r²SCAN's bands with spin–orbit coupling", "program": "The DFT code and BoltzTraP2 26.3.1", "known_error": "In our tests on six undoped semimetals at 300 K, it had the wrong sign in four, and missed the measured coefficients by 9 to 177 μV/K. In later tests with the DFT code on ScAs and WSi₂, whose bands overlap by over 1 eV, it had the right signs, and missed their small coefficients by up to 7 μV/K. Our only test on a doped crystal whose bands overlap by over 0.1 eV in r²SCAN was Cu₃SbSe₄, which is really a semiconductor, and there it missed measured coefficients by up to 340 μV/K. Our checks add no k-points between the lines that a note describes, so a value can occasionally be off by several times what they show, above all where many bands cross near an edge, as in a supercell."}, "notes": ["Each mass is that of one parabolic band with as many electrons and the same conductivity or Seebeck coefficient. Those are of the electrons alone, and count the undoped crystal's own among them. The Seebeck mass is null where no such band was found.", "The values without an axis are for grains of all orientations side by side.", "While one sign of carrier conducts, the coefficient depends on how the relaxation time changes with energy, and not on its length. The second set of values has scattering in proportion to the density of states, which in doped crystals missed measurements by more, nearly always falling short, and sometimes had the wrong sign. Among undoped semimetals it had the measured sign in CoSi, NbP, NbAs, TaAs and ScAs, but on r²SCAN's bands not in Fe₂VAl.", "Doping only moves the Fermi level in the static crystal's bands, which is crude at 10²¹ per cm³. Phonon drag and polarons are left out, and whether the crystal can be so doped or so heated isn't calculated."], "caution": "Some of these results are doubtful; see the notes after them.", "values": {"net_doping_per_cm3": [1e+18, 1e+19, 1e+20, 1e+21], "seebeck_coefficient_microvolt_per_K": {"300 K": [-3, -3, -3, -2], "600 K": [-5, -5, -5, -4], "900 K": [-7, -7, -6, -5]}, "seebeck_coefficient_with_scattering_by_density_of_states_microvolt_per_K": {"300 K": [1, 1, 1, 1], "600 K": [2, 2, 2, 2], "900 K": [4, 4, 4, 4]}, "seebeck_coefficient_by_axis_microvolt_per_K": {"a": {"300 K": [-1, -1, -1, 0], "600 K": [0, 0, 0, 1], "900 K": [1, 1, 1, 3]}, "b": {"300 K": [-3, -3, -3, -2], "600 K": [-5, -5, -5, -3], "900 K": [-6, -6, -6, -4]}, "c": {"300 K": [-4, -3, -3, -3], "600 K": [-7, -7, -7, -6], "900 K": [-10, -10, -10, -8]}}, "conductivity_over_relaxation_time_1e18_per_ohm_m_s": {"300 K": [400, 400, 400, 410], "600 K": [400, 400, 400, 400], "900 K": [390, 390, 400, 400]}, "conductivity_over_relaxation_time_by_axis_1e18_per_ohm_m_s": {"a": {"300 K": [290, 290, 290, 290], "600 K": [290, 290, 290, 290], "900 K": [290, 290, 290, 290]}, "b": {"300 K": [280, 280, 280, 280], "600 K": [280, 280, 280, 280], "900 K": [270, 270, 270, 280]}, "c": {"300 K": [630, 630, 630, 640], "600 K": [630, 630, 630, 640], "900 K": [620, 620, 620, 640]}}, "undoped_seebeck_coefficient_microvolt_per_K": {"300 K": -3, "600 K": -5, "900 K": -7}, "undoped_seebeck_coefficient_with_scattering_by_density_of_states_microvolt_per_K": {"300 K": 1, "600 K": 2, "900 K": 4}, "undoped_seebeck_coefficient_by_axis_microvolt_per_K": {"a": {"300 K": -1, "600 K": 0, "900 K": 1}, "b": {"300 K": -3, "600 K": -5, "900 K": -6}, "c": {"300 K": -4, "600 K": -7, "900 K": -10}}, "undoped_conductivity_over_relaxation_time_1e18_per_ohm_m_s": {"300 K": 400, "600 K": 400, "900 K": 390}, "undoped_conductivity_over_relaxation_time_by_axis_1e18_per_ohm_m_s": {"a": {"300 K": 290, "600 K": 290, "900 K": 290}, "b": {"300 K": 280, "600 K": 280, "900 K": 270}, "c": {"300 K": 630, "600 K": 630, "900 K": 620}}, "undoped_carriers_of_each_sign_per_cm3": {"300 K": 6.5e+21, "600 K": 6.5e+21, "900 K": 6.5e+21}, "fermi_level_above_the_conduction_band_bottom_eV": {"300 K": [1.31, 1.31, 1.31, 1.36], "600 K": [1.3, 1.3, 1.31, 1.35], "900 K": [1.3, 1.3, 1.31, 1.35]}, "conductivity_mass_in_electron_masses": {"300 K": [1.1, 1.1, 1.1, 1.1], "600 K": [1.1, 1.1, 1.1, 1.1], "900 K": [1.1, 1.1, 1.1, 1.1]}, "seebeck_mass_in_electron_masses": {"300 K": [null, null, null, null], "600 K": [0.51, 0.51, 0.51, 0.51], "900 K": [0.56, 0.56, 0.56, 0.58]}, "highest_power_factor_over_relaxation_time_1e10_W_per_m_K2_s": {"300 K": 0.3, "600 K": 0.96, "900 K": 1.7}, "doping_at_that_power_factor_per_cm3": {"300 K": 1e+17, "600 K": 1e+17, "900 K": 1e+17}, "seebeck_coefficient_at_that_power_factor_microvolt_per_K": {"300 K": -3, "600 K": -5, "900 K": -7}, "overlap_of_these_bands_eV": 2.02}, "structure": {"cell": {"a": 5.266, "b": 10.171, "c": 3.446}, "sites": [["Sc", "4g", 0.1384, 0.1484, 0], ["B", "4h", 0.0131, 0.6888, 0.5], ["B", "4h", 0.1439, 0.9646, 0.5], ["C", "4h", 0.1074, 0.5447, 0.5], ["C", "4h", 0.2026, 0.8091, 0.5]], "relaxed_in": "r²SCAN", "starting_structure": "a calculated one from the Materials Project"}, "ground_state": {"method": "r²SCAN", "program": "dft", "energy_above_hull_meV_per_atom": 4, "magnetic_order": "none"}, "notes_on_the_results": {"notes": ["The undoped crystal's own electrons and holes change the coefficient by 10 μV/K or more up to 10²¹ per cm³ at 300 K, up to 10²¹ at 600 K and up to 10²¹ at 900 K, and the second set's often at heavier doping and lower temperature too. Those values hang on the overlap, and on giving electrons and holes the same relaxation time. r²SCAN can close a real gap.", "The bands have an overlap of 2.02 eV, against an overlap of 1.96 eV without spin–orbit coupling. A narrow gap or an overlap can change much with the method, and these results with it.", "Within 0.3 eV of their bottom, the conduction bands have minima at the zone-boundary point k = (0, 0.5, 0.5) (one valley, shared by 2 bands). Here k is in the reciprocal axes of the conventional cell. Valleys with a barrier of under 15 meV between them count as one. Where two bands cross, the interpolation can make the crossing look like a valley.", "The sums count the calculated bands' states within 1.2 eV of the band edges, with BoltzTraP2's limit on the Fermi function's argument (fd._FD_XMAX) set to 60. For the second set, our script finds the mean squared velocity at each energy in bins of 0.005 meV, on up to eight randomly shifted k-meshes.", "BoltzTraP2 interpolated the bands from 2,783 k-points that symmetry leaves distinct, and misses further points in and around the overlap by about 7 meV. The crystal's lattice planes lie up to 10.2 Å apart, so each k-point near a band edge was put on a line of 12 across the zone, at right angles to those planes. As a check, the sums were repeated with lines of half as many, and with a Fourier series that is smoother from one line to the next, and on a coarser mesh of the interpolated bands, each time with other random shifts. That changes the given tables of Seebeck coefficients and conductivities by 5% or less, with a coefficient's size taken as at least 86 μV/K and at most 500.", "If the real crystal has a gap, even HSE06 may leave it too narrow or closed, since the structure was relaxed without one, which can move the bonds that set it.", "The undoped values hang on the overlap, and the coefficient above all on the assumption that electrons and holes have the same relaxation time. At 300, 600 and 900 K the two sets disagree even in its sign, so the bands alone don't settle it.", "The highest power factor is sought among the dopings of 10¹⁷ to 10²¹ per cm³ that give the coefficient the carriers' own sign, and leave the Fermi level within 0.5 eV of the overlap. At 300, 600 and 900 K it is still rising at one of those limits. At 300, 600 and 900 K its coefficient is under 100 μV/K in size, so the carriers' own conduction of heat would leave a poor thermoelectric."]}, "run_times": {"this_property": ["r²SCAN+SOC single point with band energies, 12 runs (20 atoms, 270 k-points): from 27 s (bands at 50 k-points) to 2.9 min (bands at 248 k-points) on 16 vCPUs, summing to 20 min.", "BoltzTraP2, band interpolation and Boltzmann transport, 4 runs (20 atoms, 12 bands): from 76 s to 2.8 min (both of those: 2,783 irreducible k-points) on 4 vCPUs (AMD EPYC), summing to 8.2 min.", "BoltzTraP2, band interpolation and search for valleys (20 atoms, 12 bands, 805 irreducible k-points): 29 s on 4 vCPUs (AMD EPYC).", "Together these used 5.8 vCPU-hours."]}}